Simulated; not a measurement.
{"formula": "K5Mo4O14F", "space_group": "C2/c", "property": "spin–orbit splittings at the band edges", "method": {"name": "r²SCAN with spin–orbit coupling", "program": "dft", "known_error": "In our tests on 11 semiconductors with no atom heavier than tellurium, r²SCAN's split-off energies were typically 5% under the measured ones (in Carrier and Wei, arXiv:cond-mat/0403409), while its gaps are usually too narrow, and its spin splittings have had only one test against measurement (Sakano et al., arXiv:1205.3005)."}, "notes": ["The bands, and so the gap, were made self-consistent with spin–orbit coupling, with no atom moved.", "The crystal has an inversion, which with time reversal keeps every level twofold, so no band's spins are split.", "Coordinates of k are in the reciprocal axes of the conventional cell.", "The remaining notes are on the crystal's structure and ground state.", "In a wide-gap oxide of Ti, V, Nb, Ta, Mo or W, the gap in r²SCAN is typically 0 to 15% below the measured edge of absorption, by our tests."], "caution": "The crystal's structure or ground state is in some doubt; see the notes after the results.", "values": {"r²SCAN_gap_without_the_coupling_eV": 4.18, "r²SCAN_gap_with_the_coupling_eV": 4.17, "valence_top_at": "Γ", "conduction_bottom_at": "zone-boundary point k = (1, 0, 0)", "valence_spin_splitting_meV": 0, "valence_spin_splitting_coefficient_α_eV_Å": 0, "conduction_spin_splitting_meV": 0, "conduction_spin_splitting_coefficient_α_eV_Å": 0}, "structure": {"cell": {"a": 17.863, "b": 10.612, "c": 8.487, "beta": 97.93}, "sites": [["K", "4e", 0, 0.0645, 0.25], ["K", "8f", 0.1128, 0.4343, 0.2739], ["K", "8f", 0.2193, 0.1213, 0.1398], ["Mo", "8f", 0.0505, 0.2483, 0.928], ["Mo", "8f", 0.1474, 0.2152, 0.591], ["O", "8f", -0.0015, 0.3176, 0.4308], ["O", "8f", 0.0605, 0.1823, 0.6883], ["O", "8f", 0.0746, 0.0996, 0.0043], ["O", "8f", 0.1373, 0.3278, 0.9456], ["O", "8f", 0.1387, 0.1659, 0.3936], ["O", "8f", 0.168, 0.3757, 0.5966], ["O", "8f", 0.2233, 0.1373, 0.7014], ["F", "4e", 0, 0.6115, 0.25]], "relaxed_in": "r²SCAN", "starting_structure": "a measured one from the Crystallography Open Database"}, "ground_state": {"method": "r²SCAN", "program": "dft", "energy_above_hull_meV_per_atom": 2, "magnetic_order": "none"}, "notes_on_the_results": {"notes": ["Without the coupling, neither edge is a threefold level that lies clear of the other bands, so no split-off energy is given.", "The remaining notes are on the crystal's structure and ground state.", "The crystal's relaxation moved far from the starting structure."]}, "run_times": {"this_property": ["r²SCAN+SOC single point with band energies (48 atoms, 18 k-points, with a search for the band edges over many further k-points): 67 s on 16 vCPUs (Intel Xeon)."]}}